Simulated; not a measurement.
{"formula": "Rh3In2Ga", "space_group": "Cmmm", "property": "orbital make-up of the electronic states", "method": {"name": "r²SCAN, with Löwdin's projections of the states", "program": "our DFT code", "known_error": "In our tests on 61 crystals, our DFT code and VASP agreed within 0.05 eV on a centre and 1 point on a share nine times in ten, but another choice of orbitals often changes a share by 10 to 60% of itself, and typically moves a centre by 0.1 eV, or by 0.3 for an early metal's d and 0.7 for a metal's p."}, "notes": ["Our DFT code projects the states on free atoms' orbitals, made orthogonal by Löwdin's method, and our own script averages over energy, so counts and shares are approximate.", "A shell's centre is the mean energy of the middle 80% of its filled states, over all its element's atoms, and its marks are the means around their 10% and 90% points. Its count includes its share of the bonds, so a formally empty shell has one too.", "Energies are from the Fermi level, and states are counted down to −12 eV, or −17 for In 5s, In 5p, Ga 4s and Ga 4p. A shell may have gaps between its marks, so its centre is a mean and needn't be a level. Weight in a distant band can pull a mark far out, and the centre too.", "Densities of states are of both spins, and are converged to about 5%, except beside narrow peaks and in dips. Those at the Fermi level are averaged over about 0.1 eV, so beside a steep edge they take in its tail.", "The rest of the states lies in shells that aren't named, such as most elements' outer s, or in no orbital, as between the atoms. Most metals' empty p shells aren't projected on, so their neighbours' counts and shares take in part of that weight.", "These states are calculated without spin–orbit coupling, which would split In 5p."], "values": {"filled_shells": {"Rh 4d": {"electrons_per_atom": 8.5, "centre_eV": -2.59, "lower_mark_eV": -4.8, "upper_mark_eV": -1.2}, "In 5s": {"electrons_per_atom": 0.9, "centre_eV": -7.1, "lower_mark_eV": -9.4, "upper_mark_eV": -4.3}, "In 5p": {"electrons_per_atom": 2.0, "centre_eV": -4.33, "lower_mark_eV": -8.2, "upper_mark_eV": -1.4}, "Ga 4s": {"electrons_per_atom": 1.0, "centre_eV": -7.68, "lower_mark_eV": -9.7, "upper_mark_eV": -4.9}, "Ga 4p": {"electrons_per_atom": 2.0, "centre_eV": -4.28, "lower_mark_eV": -7.9, "upper_mark_eV": -1.6}}, "states_at_the_fermi_level_per_eV_per_atom": 0.31, "mean_states_per_eV_per_atom_in_ranges_from_the_fermi_level": {"−1.5 to 0 eV": 0.62, "−0.3 to 0 eV": 0.36, "0 to 0.3 eV": 0.31, "0 to 1.5 eV": 0.41}, "shares_at_the_fermi_level_percent": {"Rh 4d": 65, "In 5p": 18, "Ga 4p": 7, "In 5s": 2, "Ga 4s": 2, "the rest": 6}, "states_at_the_fermi_level_per_eV_per_atom_of_its_element": {"Rh 4d": 0.4, "In 5s": 0.021, "In 5p": 0.17, "Ga 4s": 0.033, "Ga 4p": 0.14}}, "structure": {"cell": {"a": 4.325, "b": 12.994, "c": 6.623}, "sites": [["Rh", "4k", 0, 0, 0.2611], ["Rh", "8n", 0, 0.3286, 0.271], ["In", "2b", 0.5, 0, 0], ["In", "2c", 0.5, 0, 0.5], ["In", "4i", 0, 0.1668, 0], ["Ga", "4j", 0, 0.1663, 0.5]], "relaxed_in": "r²SCAN", "starting_structure": "a calculated one from the Alexandria database"}, "ground_state": {"method": "r²SCAN", "program": "our DFT code", "energy_above_hull_meV_per_atom": 27, "magnetic_order": "none"}, "notes_on_the_results": {"notes": ["Within 1.5 eV of the Fermi level the density of states, per eV and atom and averaged over about 0.1 eV, is highest (1.66) at −1.40 eV. Within 1.5 eV of the Fermi level it is lowest (0.27) at the upper end of that range."]}, "run_times": {"this_property": ["Our DFT code, r²SCAN single point with density of states (12 atoms, 486 k-points, 2,560-point k-mesh for the density of states): 50 s on 16 vCPUs (AMD EPYC)."]}}